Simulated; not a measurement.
{"formula": "Pd", "space_group": "Fm-3m", "property": "sound speeds, the Debye temperature, and rough estimates of the thermal conductivity", "method": {"name": "Christoffel's equation for sound, starting from the crystal as relaxed in vdW-DF-cx", "program": "VASP 6.6.1", "run_in": "vdW-DF-cx", "by_quantity": ["Debye temperature, longitudinal speed of sound, transverse speed of sound: vdW-DF-cx, from the elastic constants"], "in_general": "The elastic constants, from strained cells in the ground state's own method, give the speeds and the Debye temperature. Cahill's model gives the conductivity of a glass, and Slack's formula a rough one for the crystal, with no scattering calculated and the anharmonicity guessed from Poisson's ratio. In our test on 51 measured crystals, with r²SCAN's elastic constants, Slack's was typically off by a factor of 2.6, either way. The ground state's own program gives the stresses. Our own scripts fit the elastic constants to them, and apply the published formulas."}, "structure": {"cell": {"a": 3.885}, "sites": [["Pd", "4a", 0, 0, 0]], "relaxed_in": "vdW-DF-cx", "starting_structure": "a measured one from the Crystallography Open Database"}, "values": {"longitudinal_sound_speed_of_a_polycrystal_in_km/s": 4.69, "shear_sound_speed_of_a_polycrystal_in_km/s": 2.08, "Debye_mean_of_the_sound_speeds_in_km/s": 2.32, "highest_sound_speed_in_any_direction_in_km/s": 4.98, "lowest_sound_speed_in_any_direction_in_km/s": 1.56, "acoustic_impedance_of_a_polycrystal_in_MRayl": 56.6, "Debye_temperature_from_the_elastic_constants_in_K": 282, "least_lattice_thermal_conductivity_at_300_K_by_Cahill's_model_in_W/(m_K)": 0.75, "lattice_thermal_conductivity_at_300_K_by_Slack's_formula_in_W/(m_K)": null}, "notes_on_the_results": {"notes": ["Sound, from the elastic constants by VASP's vdW-DF-cx: in a polycrystal 4.69 km/s lengthwise and 2.08 in shear, from a bulk modulus of 196 GPa, a shear modulus of 52.0 GPa and a density of 12.05 g/cm³. Its acoustic impedance is 56.6 MRayl.", "The three waves' speeds in km/s are 4.42, 2.52 and 2.52 along a. Over all directions they range from 1.56 to 4.98.", "Debye temperature: 282 K, from a mean speed of 2.32 km/s, which is over the single crystal's directions and weights the slowest waves most.", "Cahill's model gives 0.75 W/(m K) at 300 K for the conductivity that its lattice would have as a glass, which is roughly the least that it could have.", "In vdW-DF-cx it is a metal, whose electrons carry and scatter heat, so Slack's estimate is left out."]}, "run_times": {"this_calculation": ["The learned potential PET-OMat, finite-difference Hessian to precondition DFT's relaxation, 3 runs (1 atom): 1 s each on 4 vCPUs (AMD EPYC), summing to 3 s.", "VASP, vdW-DF-cx relaxation in a fixed cell for the elastic constants, 3 runs (1 atom, 30×30×30 k-mesh, spin-polarised, 1 step): 26 s to 4.2 min each on 16 vCPUs, summing to 8.9 min.", "Together these used 2.4 vCPU-hours."]}}